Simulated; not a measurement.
{"formula": "C19H15OP", "space_group": "P-1", "property": "orbital make-up of the electronic states", "method": {"name": "r²SCAN+rVV10, with Löwdin's projections of the states", "program": "our DFT code", "known_error": "In our tests on 61 crystals, our DFT code and VASP agreed within 0.05 eV on a centre and 1 point on a share nine times in ten, but another choice of orbitals often changes a share by 10 to 60% of itself, and typically moves a centre by 0.1 eV, or by 0.3 for an early metal's d and 0.7 for a metal's p."}, "notes": ["Our DFT code projects the states on free atoms' orbitals, made orthogonal by Löwdin's method, and our own script averages over energy, so counts and shares are approximate.", "A shell's centre is the mean energy of the middle 80% of its filled states, over all its element's atoms, and its marks are the means around their 10% and 90% points. Its count includes its share of the bonds, so a formally empty shell has one too.", "Energies are from the valence-band top, and states are counted down to −12 eV. A shell may have gaps between its marks, so its centre is a mean and needn't be a level. Weight in a distant band can pull a mark far out, and the centre too.", "The shares of the highest filled and the lowest empty state are means over any states that are degenerate with them. Those within 0.3 eV can differ, since a flatter band nearby can outweigh that state.", "The rest of the states lies in shells that aren't named, such as most elements' outer s, or in no orbital, as between the atoms.", "The remaining notes are on the crystal's structure and ground state.", "In a crystal of molecules, the gap in r²SCAN+rVV10 was typically 35 to 45% narrower than by G₀W₀ in our tests."], "caution": "Some of these results are doubtful; see the notes after them.", "values": {"filled_shells": {"C 2p": {"electrons_per_atom": 2.9, "centre_eV": -4.85, "lower_mark_eV": -9.6, "upper_mark_eV": -1.4}, "H 1s": {"electrons_per_atom": 0.7, "centre_eV": -5.98, "lower_mark_eV": -10.0, "upper_mark_eV": -3.1}, "P 3p": {"electrons_per_atom": 2.8, "centre_eV": -2.8, "lower_mark_eV": -7.6, "upper_mark_eV": -0.1}, "O 2p": {"electrons_per_atom": 4.6, "centre_eV": -3.95, "lower_mark_eV": -7.1, "upper_mark_eV": -0.8}}, "shares_within_0.3_eV_of_the_valence_band_top_percent": {"P 3p": 39, "C 2p": 37, "O 2p": 10, "H 1s": 3, "the rest": 12}, "shares_within_0.3_eV_of_the_conduction_band_bottom_percent": {"C 2p": 75, "O 2p": 18, "P 3p": 1, "the rest": 5}, "shares_of_the_highest_filled_state_percent": {"P 3p": 39, "C 2p": 36, "O 2p": 10, "H 1s": 2, "the rest": 12}, "shares_of_the_lowest_empty_state_percent": {"C 2p": 73, "O 2p": 21, "P 3p": 1, "the rest": 4}}, "structure": {"cell": {"a": 8.304, "b": 10.131, "c": 10.062, "alpha": 106.15, "beta": 102.81, "gamma": 110.89}, "sites": [["C", "2i", 0.0275, 0.0606, 0.3667], ["C", "2i", -0.0055, 0.6981, -0.006], ["C", "2i", 0.0412, 0.1977, 0.4573], ["C", "2i", 0.0843, 0.6314, 0.4433], ["C", "2i", 0.0567, 0.8299, 0.965], ["C", "2i", 0.1153, 0.7779, 0.5492], ["C", "2i", 0.0926, 0.6967, 0.1251], ["C", "2i", 0.145, 0.0531, 0.7335], ["C", "2i", 0.2157, 0.9604, 0.0664], ["C", "2i", 0.2506, 0.8268, 0.2267], ["C", "2i", 0.2921, 0.8936, 0.6501], ["C", "2i", 0.3023, 0.0306, 0.7415], ["C", "2i", 0.3148, 0.9607, 0.1985], ["C", "2i", 0.3627, 0.5878, 0.8779], ["C", "2i", 0.384, 0.7052, 0.8272], ["C", "2i", 0.4549, 0.3835, 0.3207], ["C", "2i", 0.4294, 0.483, 0.8271], ["C", "2i", 0.4781, 0.5021, 0.2714], ["C", "2i", 0.474, 0.7195, 0.7262], ["H", "2i", -0.0187, 0.8317, 0.8631], ["H", "2i", 0.0615, 0.4441, 0.6302], ["H", "2i", 0.1307, 0.4021, 0.0848], ["H", "2i", 0.0447, 0.5946, 0.1491], ["H", "2i", 0.1489, 0.0416, 0.3754], ["H", "2i", 0.1741, 0.2884, 0.5369], ["H", "2i", 0.1566, 0.1601, 0.8066], ["H", "2i", 0.2613, 0.0628, 0.0427], ["H", "2i", 0.2923, 0.5778, 0.9561], ["H", "2i", 0.324, 0.8257, 0.33], ["H", "2i", 0.3288, 0.7848, 0.8655], ["H", "2i", 0.3843, 0.3734, 0.3986], ["H", "2i", 0.4256, 0.5831, 0.312], ["H", "2i", 0.4347, 0.121, 0.8214], ["H", "2i", 0.4098, 0.3902, 0.8649], ["P", "2i", 0.498, 0.8657, 0.6488], ["O", "2i", 0.2039, 0.5908, 0.4306]], "relaxed_in": "r²SCAN+rVV10", "starting_structure": "a measured one from the Crystallography Open Database"}, "ground_state": {"method": "r²SCAN+rVV10", "program": "our DFT code", "energy_above_hull_meV_per_atom": 209, "magnetic_order": "none"}, "notes_on_the_results": {"notes": ["What a shell has below the lowest energy that is counted, as in the 2s bands of N, O and F, is left out, so its count can be short. That limit may run through a band here, so the marks and centres of H 1s may depend on it.", "The remaining notes are on the crystal's structure and ground state.", "Its volume ends 8% smaller than in the measured structure from which it began. The calculation leaves out thermal and zero-point expansion."]}, "run_times": {"this_property": ["Our DFT code, r²SCAN+rVV10 single point with density of states (72 atoms, 36 k-points, 336-point k-mesh for the density of states): 7.8 min on 16 vCPUs (Intel Xeon)."]}}